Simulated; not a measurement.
{"formula": "HoOsB4", "space_group": "Pbam", "property": "Bader charges", "method": {"name": "r²SCAN, with Bader's analysis of the density", "program": "our DFT code", "known_error": "In our tests on ten compounds of lanthanides with 4f in the core, our DFT code's charge on the lanthanide was 0.03 to 0.08 e higher than VASP's, and no other element's differed by more."}, "notes": ["A Bader charge is not an oxidation state: in a salt it's usually smaller, and in an alloy it also counts how the atoms share the space.", "Our own script averages the atoms' charges, and gives any maximum of the density on a bond between two like atoms of a non-metal or metalloid to those atoms.", "Electrons between the atoms, as in an electride, count as an atom's unless the density has a maximum there.", "The values leave out spin–orbit coupling.", "The remaining notes are on the crystal's structure and ground state.", "Ho is calculated as trivalent, with its 4f electrons held in the core, so their moment and levels are left out. Its PAW file is pslibrary's, regenerated with an added f projector that was set by agreement with VASP.", "The ground state's values with spin–orbit coupling are our DFT code's without it, plus the changes that VASP finds in r²SCAN, since our DFT code can't add it with our PAW files that hold 4f electrons in the core."], "values": {"mean_charges_e": {"Ho": 1.73, "Os": -0.07, "B": -0.41}, "mean_basin_volumes_Å3": {"Ho": 12.9, "Os": 15.2, "B": 8.1}}, "structure": {"cell": {"a": 5.937, "b": 11.486, "c": 3.554}, "sites": [["Ho", "4g", 0.1283, 0.1501, 0], ["Os", "4g", 0.1412, 0.4064, 0], ["B", "4h", 0.0247, 0.6914, 0.5], ["B", "4h", 0.1125, 0.5468, 0.5], ["B", "4h", 0.1363, 0.9701, 0.5], ["B", "4h", 0.2105, 0.8143, 0.5]], "relaxed_in": "r²SCAN", "starting_structure": "a calculated one from the Materials Project"}, "ground_state": {"method": "r²SCAN", "program": "our DFT code", "energy_above_hull_meV_per_atom": 0, "magnetic_order_without_4f_moments": "none"}, "run_times": {"this_property": ["Our DFT code, r²SCAN single point with Bader charges (24 atoms, 360 k-points): 28 s on 16 vCPUs (AMD EPYC)."]}}